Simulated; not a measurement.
{"formula": "CaAu2", "space_group": "P6/mmm", "property": "optical response and colour of a metal", "method": {"name": "r²SCAN", "program": "dft", "known_error": "In our tests on 21 metals, its reflectance near 633 nm missed the measured one by 4 percentage points in the median, but by 19 to 28 in copper, TiN and AuAl₂, and in an earlier test by 38 in VN."}, "notes": ["The spectrum is that of independent particles, without local fields or spin–orbit coupling. The free electrons' damping isn't calculated, but taken as 0.1 eV. The transitions between bands are smeared by 0.1 eV, and their lifetimes, which would smooth peaks and dips, are left out.", "r²SCAN puts the filled d bands of Au too high, so any transitions from them begin too low, in a true metal by some tenths of an eV.", "The lowest plasmon is taken as the first energy at which ε₁ rises through zero with an ε₂ under 2, or under 5 if that zero is sharp. The strongest peak of energy loss can lie far higher. Over 8 eV ε₁ often grazes zero, so the plasmon can be many eV wide, and another zero could have counted. Its energy hasn't been tested against measurement."], "values": {"unscreened_plasma_energy_of_free_electrons_eV": 5.96, "least_unscreened_plasma_energy_over_polarisations_eV": 4.82, "polarisation_of_plasmon_and_onset": "across c", "lowest_plasmon_eV": 8.3, "interband_onset_eV": null, "reflectance_percent": {"450 nm": 44, "550 nm": 56, "633 nm": 50, "650 nm": 49}, "permittivity_at_633_nm": {"ε1": -6.7, "ε2": 11}, "dip_in_reflectance": {"wavelength_nm": 410, "reflectance_percent": 35}, "interband_ε2": {"0.5 eV": 11, "0.75 eV": 2.8, "1 eV": 1.4, "1.25 eV": 4.0, "1.5 eV": 14, "2 eV": 9.5, "3 eV": 8.9, "5 eV": 4.3}, "plasmonic_quality_−ε1/ε2_at_633_nm": 0.63, "colour_CIELAB": {"L*": 79, "a*": -10, "b*": 10, "C*": 14}, "sunlight_absorbed_by_an_opaque_piece_percent": 39, "daylight_through_a_10_nm_film_percent": 42, "width_of_hyperbolic_range_eV": 0.48, "absorption_of_a_small_sphere_in_water_um2_per_um3": {"400 to 700 nm": 25, "700 to 1350 nm": 13}, "mean_interband_ε2_from_800_to_2500_nm": 5.3}, "structure": {"cell": {"a": 4.694, "c": 3.551}, "sites": [["Ca", "1a", 0, 0, 0], ["Au", "2d", "1/3", "2/3", 0.5]], "relaxed_in": "r²SCAN", "starting_structure": "a calculated one from the Alexandria database"}, "ground_state": {"method": "r²SCAN", "program": "dft", "energy_above_hull_meV_per_atom": 17, "magnetic_order": "none"}, "notes_on_the_results": {"notes": ["A reflectance is a flat surface's at normal incidence, and the colour is that of its mirror reflection in daylight. They and ε are means over polarisations. The film is free-standing, and the sunlight is AM1.5G. The sphere is far smaller than the wavelength, and a value for a range is a mean over photon energy. The dip is the lowest clear local minimum from 390 to 750 nm, and its place is only rough.", "The crystal is so anisotropic that the film is calculated from the whole tensor of ε, and not from its mean. The film's value is the daylight that passes through flat grains which are much wider than the wavelength, averaged over all their orientations, for unpolarised light that falls face on. A single crystal 10 nm thick would pass 30 to 54%, depending on its orientation. A film whose grains are far smaller than its thickness would pass 41%, by Bruggeman's effective medium. We haven't tested either model of the grains against a measured film, and grains of a size between them can give a value outside both.", "The free electrons' plasma energy is 5.96 eV (6.5 across c and 4.8 along c). The plasmon is given for light polarised across c, where the crystal conducts best. That polarisation's ε₁ first rises through zero at 1.34 eV, but with an ε₂ of 12 that is too damped to count as a plasmon. The lowest zero that is sharp, or has little loss, is the plasmon at 8.30 eV. By axis, the lowest plasmons are: none under 8 eV (a zero at 1.34 eV is too damped) across c and 1.65 eV along c.", "Up to 8 eV, the mean ε₂ of the transitions between bands has local peaks of 16 at 1.6 eV, 9.9 at 3.8 eV and 3.1 at 7.6 eV. For light polarised across c, the ε₂ of the transitions between bands is already over 1 at 0.3 eV, the lowest energy that is looked at, so no onset is given. A clear window, in which it stays under 1 just above the plasmon, is looked for only where the plasmon lies under 5 eV.", "At 633 nm, by axis, ε is −12 + 16i across c and 4.4 + 0.88i along c. Depending on the polarisation, it reflects 69% across c and 13% along c, a contrast of 56 points.", "Between 0.5 and 5 eV, a small sphere of it in water absorbs with its most prominent peak at 1.45 eV, where its cross-section for each volume is 41 μm² per μm³ and ε is −3.4 + 1.4i for the polarisation that absorbs most. By 5 eV that cross-section has risen further, to 89. The sphere's plasmon needs ε₁ near −3.5 and a small ε₂.", "From 2.13 eV to 2.61 eV the crystal is hyperbolic: ε₁ is negative for one polarisation and positive for another, and in both larger in size than ε₂. The loss matters least at 2.48 eV, where ε is −6.8 + 4.4i across c and 15 + 5.9i along c. Its lower end is set by the negative ε₁, and just beyond it ε is −11 + 11i across c. Its upper end is set by the negative ε₁, and just beyond it ε is −3.7 + 3.9i across c.", "The remaining notes are on the crystal's structure and ground state.", "The crystal lies 17 meV per atom above another structure of this formula, a measured one (COD 1510368) in space group Imma."]}, "run_times": {"this_property": ["r²SCAN single point with independent-particle optics (3 atoms, 972 k-points, 50 bands, k·p interpolation between the k-points): 42 s on 4 vCPUs (Intel Xeon)."]}}